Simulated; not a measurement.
{"formula": "NiAg3Au12", "space_group": "P4/mmm", "property": "Mössbauer parameters", "of": {"nucleus": "197Au"}, "method": {"name": "r²SCAN", "program": "dft", "known_error": "Those of linear gold(I) were 11 to 38% too small, and those of square-planar gold(III) up to 1.9 mm/s off, most of all where the measured one is near zero. These runs use the DFT code's usual PAW data, as the ground state did."}, "notes": ["The hyperfine field rests on the calculated magnetic order, leaves out its orbital and dipolar parts, which can be as large, and isn't given as a value. It has hardly been tested at this nucleus, and may be several times off.", "Spin–orbit coupling is left out, which can move the gradients at and beside Au. In our tests it moved some heavy elements' by next to nothing, and Bi's in Bi₂Se₃ by over half.", "The gradients are those of the magnetic state, whose order, uneven filling of the orbitals or slight distortion can give a site a gradient or an asymmetry that the structure's symmetry forbids."], "caution": "Some of these results are doubtful; see the notes after them.", "structure": {"cell": {"a": 4.091, "c": 16.29}, "sites": [["Ni", "1a", 0, 0, 0], ["Ag", "1b", 0, 0, 0.5], ["Ag", "2g", 0, 0, 0.2447], ["Au", "1c", 0.5, 0.5, 0], ["Au", "1d", 0.5, 0.5, 0.5], ["Au", "2h", 0.5, 0.5, 0.2447], ["Au", "4i", 0, 0.5, 0.1171], ["Au", "4i", 0, 0.5, 0.3723]], "relaxed_in": "r²SCAN", "starting_structure": "a calculated one from the Alexandria database"}, "values": {"sites": {"Au1": {"isomer_shift_mm_per_s": null, "quadrupole_splitting_mm_per_s": -0.18, "contact_hyperfine_field_T": null}, "Au2": {"isomer_shift_mm_per_s": null, "quadrupole_splitting_mm_per_s": -0.41, "Vzz_1e21_V_per_m2": -3.86, "asymmetry": 0, "Vzz_axis": "along c", "contact_hyperfine_field_T": null}, "Au3": {"isomer_shift_mm_per_s": null, "quadrupole_splitting_mm_per_s": -0.38, "Vzz_1e21_V_per_m2": -3.58, "asymmetry": 0, "Vzz_axis": "along c", "contact_hyperfine_field_T": null}, "Au4": {"isomer_shift_mm_per_s": null, "quadrupole_splitting_mm_per_s": -0.32, "Vzz_1e21_V_per_m2": -3.06, "asymmetry": 0.04, "Vzz_axis": "at right angles to c", "contact_hyperfine_field_T": null}, "Au5": {"isomer_shift_mm_per_s": null, "quadrupole_splitting_mm_per_s": -0.39, "Vzz_1e21_V_per_m2": -3.71, "asymmetry": 0.11, "Vzz_axis": "at right angles to c", "contact_hyperfine_field_T": null}}}, "ground_state": {"method": "r²SCAN", "program": "dft", "energy_above_hull_meV_per_atom": 29, "magnetic_order": "antiferromagnetic", "kind_of_order_is_decided_in_this_method": false}, "notes_on_the_results": {"notes": ["The parameters are for atoms at rest. Velocities are for the γ ray of 77.3 keV. The splitting has the sign of eQVzz, for the ground level's tabulated quadrupole moment Q of +547 mb (Stone, IAEA, INDC(NDS)-0833, 2021). A site's number counts its element's sites in the structure's order.", "At Au1 the isomer shift comes out as +0.13 mm/s.", "At Au1, a coarser mesh of k-points changes the quadrupole splitting by 0.07 mm/s.", "So its gradient, in 10²¹ V/m², isn't given as a value: Vzz = −1.67 along c and η = 0.", "At Au1 the calculation gives a contact hyperfine field of zero.", "At Au2 the isomer shift comes out as −0.10 mm/s.", "At Au2, a coarser mesh of k-points changes the quadrupole splitting by 0.04 mm/s.", "At Au2 the calculation gives a contact hyperfine field of zero.", "At Au3 the isomer shift comes out as −0.14 mm/s.", "At Au3 the calculation gives a contact hyperfine field of zero.", "At Au4 the isomer shift comes out as +0.10 mm/s.", "At Au4, a coarser mesh of k-points changes the quadrupole splitting by 0.06 mm/s.", "At Au4 the calculation gives a contact hyperfine field of zero.", "At Au5 the isomer shift comes out as −0.17 mm/s.", "At Au5, a coarser mesh of k-points changes the quadrupole splitting by 0.08 mm/s.", "At Au5 the calculation gives a contact hyperfine field of zero.", "By Löwdin's projections in the DFT code, Au2's d orbitals hold 9.79 electrons, and dxy + dx²−y² − (dxz + dyz)/2 − dz² is +0.01, with z along the axis of Vzz; Au3's d orbitals hold 9.79 electrons, and dxy + dx²−y² − (dxz + dyz)/2 − dz² is +0.01, with z along the axis of Vzz; Au5's d orbitals hold 9.78 electrons, and dxy + dx²−y² − (dxz + dyz)/2 − dz² is +0.01, with z along the axis of Vzz. These counts move charge from anions to cations, so they compare only between sites with like neighbours, and to about 0.03 electron. A positive imbalance makes Vzz more positive, but uneven p orbitals, which aren't counted, often outweigh it.", "The isomer shift is against a source in Pt, from the density at the nucleus by a straight line that is fitted to the measured shifts of 12 sites. It misses those by nearly a fifth of their range, so the shift isn't given as a value.", "The remaining notes are on the crystal's structure and ground state.", "The magnetic order is undecided, since the lowest states are too close to rank with confidence. Only some starts reach its moments, and DFT often gives such a metal moments that the real one lacks, so this one's may not be real."]}, "run_times": {"this_property": ["r²SCAN single point with electric field gradients (32 atoms, 196 k-points, spin-polarised): 6.0 min on 16 vCPUs (Intel Xeon).", "r²SCAN single point with electric field gradients on a coarser k-mesh as a check (32 atoms, 100 k-points, spin-polarised): 1.9 min on 16 vCPUs (Intel Xeon).", "r²SCAN single point (32 atoms, 384 k-points, spin-polarised): 4.7 min on 16 vCPUs (AMD EPYC).", "Together these used 3.4 vCPU-hours."]}}